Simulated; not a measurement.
{"formula": "Ca6CuN", "space_group": "C2/m", "property": "Bader charges", "method": {"name": "r²SCAN+rVV10, with Bader's analysis of the density", "program": "our DFT code", "known_error": "In our tests on over 100 crystals, our DFT code's and VASP's mean charges of an element differed by 0.01 e in the median, and by about 0.3 e at most, in perchlorates, where our DFT code's match a calculation with all the electrons."}, "notes": ["A Bader charge is not an oxidation state: in a salt it's usually smaller, and in an alloy it also counts how the atoms share the space.", "Our own script averages the atoms' charges, and gives any maximum of the density on a bond between two like atoms of a non-metal or metalloid to those atoms.", "Electrons between the atoms, as in an electride, count as an atom's unless the density has a maximum there."], "values": {"mean_charges_e": {"Ca": 0.79, "Cu": -2.62, "N": -2.15}, "mean_basin_volumes_Å3": {"Ca": 27.5, "Cu": 56.3, "N": 22.6}}, "structure": {"cell": {"a": 6.802, "b": 11.387, "c": 6.552, "beta": 106.24}, "sites": [["Ca", "4i", 0.2518, 0, 0.7031], ["Ca", "8j", 0.1973, 0.3481, 0.7391], ["Cu", "2a", 0, 0, 0], ["N", "2d", 0, 0.5, 0.5]], "relaxed_in": "r²SCAN+rVV10", "starting_structure": "a calculated one from the Alexandria database"}, "ground_state": {"method": "r²SCAN+rVV10", "program": "our DFT code", "energy_above_hull_meV_per_atom": 81, "magnetic_order": "none"}, "run_times": {"this_property": ["Our DFT code, r²SCAN+rVV10 single point with Bader charges (8 atoms, 378 k-points): 22 s on 16 vCPUs (Intel Xeon)."]}}